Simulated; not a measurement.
{"formula": "La8CoIr2", "space_group": "C2/m", "property": "Mössbauer parameters", "of": {"nucleus": "193Ir"}, "method": {"name": "r²SCAN", "program": "dft", "known_error": "These runs use's own PAW data, which differ from the ground state's."}, "notes": ["Spin–orbit coupling is left out, which can move the gradients at and beside Ir. In our tests it moved some heavy elements' by next to nothing, and Bi's in Bi₂Se₃ by over half.", "The remaining notes are on the crystal's structure and ground state.", "r²SCAN puts the magnetic metals Cr, Fe and Co too low in energy beside many of their compounds, so one that has been made can seem unstable, most of all where that element is among its competing phases."], "structure": {"cell": {"a": 12.509, "b": 8.876, "c": 6.68, "beta": 103.28}, "sites": [["La", "4i", 0.1529, 0, 0.8044], ["La", "4i", 0.4143, 0, 0.2303], ["La", "8j", 0.1312, 0.2042, 0.2872], ["Co", "2a", 0, 0, 0], ["Ir", "4i", 0.3127, 0, 0.5631]], "relaxed_in": "r²SCAN", "starting_structure": "a calculated one from the Alexandria database"}, "values": {"sites": {"Ir": {"isomer_shift_mm_per_s": 3.14, "quadrupole_splitting_mm_per_s": -5.32, "Vzz_1e21_V_per_m2": -34.4, "asymmetry": 0.13, "Vzz_axis": "at 85° to its shortest bond (to La)"}}}, "ground_state": {"method": "r²SCAN", "program": "dft", "energy_above_hull_meV_per_atom": 55, "magnetic_order": "none"}, "notes_on_the_results": {"notes": ["The parameters are for atoms at rest. Velocities are for the γ ray of 73 keV. The splitting has the sign of eQVzz, for the ground level's tabulated quadrupole moment Q of +751 mb (Stone, IAEA, INDC(NDS)-0833, 2021).", "By Löwdin's projections in the DFT code, Ir's d orbitals hold 8.04 electrons, and dxy + dx²−y² − (dxz + dyz)/2 − dz² is −0.05, with z along the axis of Vzz. These counts move charge from anions to cations, so they compare only between sites with like neighbours, and to about 0.03 electron. A positive imbalance makes Vzz more positive, but uneven p orbitals, which aren't counted, often outweigh it.", "The isomer shift is against Ir metal, from the density at the nucleus by a straight line that is fitted to the measured shifts of 7 sites. So few sites make the known error itself unsure, and five of them are complex ions, which we calculated in salts of our own choice."]}, "run_times": {"this_property": ["r²SCAN single point with electric field gradients (11 atoms, 576 k-points): 2.9 min on 4 vCPUs (Intel Xeon).", "r²SCAN single point with electric field gradients on a coarser k-mesh as a check (11 atoms, 288 k-points): 2.4 min on 4 vCPUs (Intel Xeon).", "r²SCAN single point (11 atoms, 288 k-points): 34 s on 16 vCPUs (AMD EPYC).", "Together these used 30 vCPU-minutes."]}}